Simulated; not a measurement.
{"series": "insertion in a surface bond, as the face changes (reaction: GaCH₃(g) + H* → GaH(CH₃)*; crystal: GaN; cover of the other sites: H)", "what_changes": "the face", "about": "These values are gathered from the members' own records, and the series may have further members that aren't given here. A pair of members is compared in the methods that have both. The methods disagree on it if two put it in opposite orders, each by more than any stated margin, and it's otherwise too close to tell if one is within that margin. Signs are counted likewise. A percentage is null where the mean size is within the margin. Agreement between methods doesn't show that they're right.", "quantities": [{"quantity": "the barrier from the lowest earlier minimum on the surface to the saddle, in eV", "methods_and_checks": ["Plane-wave PAW DFT on slabs in the DFT code, with no zero-point terms. A learned potential proposed the structures, r²SCAN+rVV10 converged them, and any other method is a single point on those. This sort of step hasn't been checked against measurements. Where 17 of our saddles' energies from the gas were set against experiments, mostly for small molecules on silicon and metals, r²SCAN+rVV10 was off by 0.38 eV on average (70% of their mean size), and too low in 16. On the same structures the error was 0.30 eV (55%) in rev-vdW-DF2, 0.28 eV (51%) in RPBE. RPBE has no dispersion term, so can put a state that dispersion binds, as it does a large adsorbed molecule, far too high. The methods' agreement is therefore also counted without it."], "members": [{"member": "(000-1), at a surface N atom, with one top atom in four uncovered", "r²SCAN+rVV10": 1.09, "HSE06-D3(BJ)": 1.24, "rev-vdW-DF2": 1.1, "RPBE": 1.07, "ωB97M-V": 1.4}, {"member": "(0001), at a surface Ga atom, with one top atom in four uncovered", "note": "Its own record lists a doubt.", "r²SCAN+rVV10": 1.51, "HSE06-D3(BJ)": 1.55, "rev-vdW-DF2": 1.39, "RPBE": 1.36, "ωB97M-V": 1.69}], "agreement": {"margin": 0.03, "all methods but RPBE": {"on_each_member's_sign": {"agree": 2, "disagree": 0}, "on_each_pair's_order": {"agree": 1, "disagree": 0}}, "all methods": {"on_each_member's_sign": {"agree": 2, "disagree": 0}, "on_each_pair's_order": {"agree": 1, "disagree": 0}}, "HSE06-D3(BJ) against r²SCAN+rVV10": {"on_each_member's_sign": {"agree": 2, "disagree": 0}, "on_each_pair's_order": {"agree": 1, "disagree": 0}, "mean_difference": 0.095, "mean_absolute_difference_as_percent_of_the_mean_size": 7.3, "mean_absolute_difference_in_changes_between_members_as_percent_of_their_mean_size": 26.2}, "rev-vdW-DF2 against r²SCAN+rVV10": {"on_each_member's_sign": {"agree": 2, "disagree": 0}, "on_each_pair's_order": {"agree": 1, "disagree": 0}, "mean_difference": -0.055, "mean_absolute_difference_as_percent_of_the_mean_size": 5.0, "mean_absolute_difference_in_changes_between_members_as_percent_of_their_mean_size": 31.0}, "ωB97M-V against r²SCAN+rVV10": {"on_each_member's_sign": {"agree": 2, "disagree": 0}, "on_each_pair's_order": {"agree": 1, "disagree": 0}, "mean_difference": 0.245, "mean_absolute_difference_as_percent_of_the_mean_size": 18.8, "mean_absolute_difference_in_changes_between_members_as_percent_of_their_mean_size": 31.0}, "RPBE against r²SCAN+rVV10": {"on_each_member's_sign": {"agree": 2, "disagree": 0}, "on_each_pair's_order": {"agree": 1, "disagree": 0}, "mean_difference": -0.085, "mean_absolute_difference_as_percent_of_the_mean_size": 6.5, "mean_absolute_difference_in_changes_between_members_as_percent_of_their_mean_size": 31.0}}}, {"quantity": "the largest rise on the whole way from the reactants to the products, any desorption included, in eV", "methods_and_checks": ["Plane-wave PAW DFT on slabs in the DFT code, with no zero-point terms. A learned potential proposed the structures, r²SCAN+rVV10 converged them, and any other method is a single point on those. This sort of step hasn't been checked against measurements. Where 17 of our saddles' energies from the gas were set against experiments, mostly for small molecules on silicon and metals, r²SCAN+rVV10 was off by 0.38 eV on average (70% of their mean size), and too low in 16. On the same structures the error was 0.30 eV (55%) in rev-vdW-DF2, 0.28 eV (51%) in RPBE. RPBE has no dispersion term, so can put a state that dispersion binds, as it does a large adsorbed molecule, far too high. The methods' agreement is therefore also counted without it."], "members": [{"member": "(000-1), at a surface N atom, with one top atom in four uncovered", "r²SCAN+rVV10": 1.09, "HSE06-D3(BJ)": 1.24, "rev-vdW-DF2": 1.1, "RPBE": 1.07, "ωB97M-V": 1.4}, {"member": "(0001), at a surface Ga atom, with one top atom in four uncovered", "note": "Its own record lists a doubt.", "r²SCAN+rVV10": 1.51, "HSE06-D3(BJ)": 1.55, "rev-vdW-DF2": 1.39, "RPBE": 1.36, "ωB97M-V": 1.69}], "agreement": {"margin": 0.03, "all methods but RPBE": {"on_each_member's_sign": {"agree": 2, "disagree": 0}, "on_each_pair's_order": {"agree": 1, "disagree": 0}}, "all methods": {"on_each_member's_sign": {"agree": 2, "disagree": 0}, "on_each_pair's_order": {"agree": 1, "disagree": 0}}, "HSE06-D3(BJ) against r²SCAN+rVV10": {"on_each_member's_sign": {"agree": 2, "disagree": 0}, "on_each_pair's_order": {"agree": 1, "disagree": 0}, "mean_difference": 0.095, "mean_absolute_difference_as_percent_of_the_mean_size": 7.3, "mean_absolute_difference_in_changes_between_members_as_percent_of_their_mean_size": 26.2}, "rev-vdW-DF2 against r²SCAN+rVV10": {"on_each_member's_sign": {"agree": 2, "disagree": 0}, "on_each_pair's_order": {"agree": 1, "disagree": 0}, "mean_difference": -0.055, "mean_absolute_difference_as_percent_of_the_mean_size": 5.0, "mean_absolute_difference_in_changes_between_members_as_percent_of_their_mean_size": 31.0}, "ωB97M-V against r²SCAN+rVV10": {"on_each_member's_sign": {"agree": 2, "disagree": 0}, "on_each_pair's_order": {"agree": 1, "disagree": 0}, "mean_difference": 0.245, "mean_absolute_difference_as_percent_of_the_mean_size": 18.8, "mean_absolute_difference_in_changes_between_members_as_percent_of_their_mean_size": 31.0}, "RPBE against r²SCAN+rVV10": {"on_each_member's_sign": {"agree": 2, "disagree": 0}, "on_each_pair's_order": {"agree": 1, "disagree": 0}, "mean_difference": -0.085, "mean_absolute_difference_as_percent_of_the_mean_size": 6.5, "mean_absolute_difference_in_changes_between_members_as_percent_of_their_mean_size": 31.0}}}, {"quantity": "the saddle's energy from the gas, in eV", "methods_and_checks": ["Plane-wave PAW DFT on slabs in the DFT code, with no zero-point terms. A learned potential proposed the structures, r²SCAN+rVV10 converged them, and any other method is a single point on those. This sort of step hasn't been checked against measurements. Where 17 of our saddles' energies from the gas were set against experiments, mostly for small molecules on silicon and metals, r²SCAN+rVV10 was off by 0.38 eV on average (70% of their mean size), and too low in 16. On the same structures the error was 0.30 eV (55%) in rev-vdW-DF2, 0.28 eV (51%) in RPBE. RPBE has no dispersion term, so can put a state that dispersion binds, as it does a large adsorbed molecule, far too high. The methods' agreement is therefore also counted without it."], "members": [{"member": "(000-1), at a surface N atom, with one top atom in four uncovered", "r²SCAN+rVV10": -0.26, "HSE06-D3(BJ)": -0.18, "rev-vdW-DF2": -0.03, "RPBE": 0.6, "ωB97M-V": 0.16}, {"member": "(0001), at a surface Ga atom, with one top atom in four uncovered", "note": "Its own record lists a doubt.", "r²SCAN+rVV10": -0.99, "HSE06-D3(BJ)": -0.96, "rev-vdW-DF2": -0.7, "RPBE": -0.2, "ωB97M-V": -0.5}], "agreement": {"margin": 0.03, "all methods but RPBE": {"on_each_member's_sign": {"agree": 1, "disagree": 1}, "on_each_pair's_order": {"agree": 1, "disagree": 0}}, "all methods": {"on_each_member's_sign": {"agree": 1, "disagree": 1}, "on_each_pair's_order": {"agree": 1, "disagree": 0}}, "HSE06-D3(BJ) against r²SCAN+rVV10": {"on_each_member's_sign": {"agree": 2, "disagree": 0}, "on_each_pair's_order": {"agree": 1, "disagree": 0}, "mean_difference": 0.055, "mean_absolute_difference_as_percent_of_the_mean_size": 8.8, "mean_absolute_difference_in_changes_between_members_as_percent_of_their_mean_size": 6.8}, "rev-vdW-DF2 against r²SCAN+rVV10": {"on_each_member's_sign": {"agree": 1, "disagree": 0, "too_close_to_tell": 1}, "on_each_pair's_order": {"agree": 1, "disagree": 0}, "mean_difference": 0.26, "mean_absolute_difference_as_percent_of_the_mean_size": 41.6, "mean_absolute_difference_in_changes_between_members_as_percent_of_their_mean_size": 8.2}, "ωB97M-V against r²SCAN+rVV10": {"on_each_member's_sign": {"agree": 1, "disagree": 1}, "on_each_pair's_order": {"agree": 1, "disagree": 0}, "mean_difference": 0.455, "mean_absolute_difference_as_percent_of_the_mean_size": 72.8, "mean_absolute_difference_in_changes_between_members_as_percent_of_their_mean_size": 9.6}, "RPBE against r²SCAN+rVV10": {"on_each_member's_sign": {"agree": 1, "disagree": 1}, "on_each_pair's_order": {"agree": 1, "disagree": 0}, "mean_difference": 0.825, "mean_absolute_difference_as_percent_of_the_mean_size": 132.0, "mean_absolute_difference_in_changes_between_members_as_percent_of_their_mean_size": 9.6}}}, {"quantity": "the adsorption energy, in eV", "methods_and_checks": ["Plane-wave PAW DFT on slabs in the DFT code, with no zero-point terms. A learned potential proposed the structures, r²SCAN+rVV10 converged them, and any other method is a single point on those. This sort of step hasn't been checked against measurements. Where 17 of our saddles' energies from the gas were set against experiments, mostly for small molecules on silicon and metals, r²SCAN+rVV10 was off by 0.38 eV on average (70% of their mean size), and too low in 16. On the same structures the error was 0.30 eV (55%) in rev-vdW-DF2, 0.28 eV (51%) in RPBE. RPBE has no dispersion term, so can put a state that dispersion binds, as it does a large adsorbed molecule, far too high. The methods' agreement is therefore also counted without it."], "members": [{"member": "(000-1), at a surface N atom, with one top atom in four uncovered", "r²SCAN+rVV10": -1.35, "HSE06-D3(BJ)": -1.42, "rev-vdW-DF2": -1.13, "RPBE": -0.47, "ωB97M-V": -1.24}, {"member": "(0001), at a surface Ga atom, with one top atom in four uncovered", "note": "Its own record lists a doubt.", "r²SCAN+rVV10": -2.5, "HSE06-D3(BJ)": -2.51, "rev-vdW-DF2": -2.09, "RPBE": -1.56, "ωB97M-V": -2.19}], "agreement": {"margin": 0.03, "all methods but RPBE": {"on_each_member's_sign": {"agree": 2, "disagree": 0}, "on_each_pair's_order": {"agree": 1, "disagree": 0}}, "all methods": {"on_each_member's_sign": {"agree": 2, "disagree": 0}, "on_each_pair's_order": {"agree": 1, "disagree": 0}}, "HSE06-D3(BJ) against r²SCAN+rVV10": {"on_each_member's_sign": {"agree": 2, "disagree": 0}, "on_each_pair's_order": {"agree": 1, "disagree": 0}, "mean_difference": -0.04, "mean_absolute_difference_as_percent_of_the_mean_size": 2.1, "mean_absolute_difference_in_changes_between_members_as_percent_of_their_mean_size": 5.2}, "rev-vdW-DF2 against r²SCAN+rVV10": {"on_each_member's_sign": {"agree": 2, "disagree": 0}, "on_each_pair's_order": {"agree": 1, "disagree": 0}, "mean_difference": 0.315, "mean_absolute_difference_as_percent_of_the_mean_size": 16.4, "mean_absolute_difference_in_changes_between_members_as_percent_of_their_mean_size": 16.5}, "ωB97M-V against r²SCAN+rVV10": {"on_each_member's_sign": {"agree": 2, "disagree": 0}, "on_each_pair's_order": {"agree": 1, "disagree": 0}, "mean_difference": 0.21, "mean_absolute_difference_as_percent_of_the_mean_size": 10.9, "mean_absolute_difference_in_changes_between_members_as_percent_of_their_mean_size": 17.4}, "RPBE against r²SCAN+rVV10": {"on_each_member's_sign": {"agree": 2, "disagree": 0}, "on_each_pair's_order": {"agree": 1, "disagree": 0}, "mean_difference": 0.91, "mean_absolute_difference_as_percent_of_the_mean_size": 47.3, "mean_absolute_difference_in_changes_between_members_as_percent_of_their_mean_size": 5.2}}}]}